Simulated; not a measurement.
{"formula": "NpGeI6", "space_group": "C2/m", "property": "one free layer's structure and bands, and the energy to peel it off the crystal", "method": {"name": "r²SCAN+rVV10, with HSE06 for the gap that is marked so", "program": "dft", "known_error": "Layers with moments or a Hubbard U are all but untested against measurement, and in our tests of r²SCAN+rVV10 on others its exfoliation energies lay within the wide scatter of measurements for three crystals and 35% under the one measurement for a fourth, the gaps of 11 monolayers were on average a fifth narrower than tunnelling spectra give on a substrate (which itself narrows them), and the ionisation energies of three dichalcogenides were within 0.15 eV of the usual values on a substrate, so that with the narrow gaps their affinities came out 0.4 to 0.6 eV too large, while wide-gap BN's ionisation energy was 1.5 eV too small. Those tests were all without HSE06."}, "notes": ["The gap is called direct or indirect in the zone of the layer's magnetic cell.", "Here k is in the reciprocal vectors of the layer's cell.", "The f electrons may fill other orbitals in each run in HSE06 or with spin–orbit coupling, which isn't checked, so those gaps are less sure.", "The layer's other figures leave out spin–orbit coupling.", "The free layer keeps the order of spins that it has within the crystal, and no other was tried.", "The shortest contact between the crystal's layers is I–I.", "The layer was relaxed with about 14 Å of vacuum between its images, keeping its symmetry, and wasn't tested for distortions or unstable vibrations. Its cell is converged to about 0.3% by its stress, with any steps made between relaxations in fixed cells.", "The space group and the ground state are the bulk crystal's, as are the sizes of the errors in the later notes, though their warnings about the method hold for the layer too.", "The remaining notes are on the crystal's structure and ground state.", "A partly filled 5f shell has several states in r²SCAN, and a calculation can end in one that is up to 0.1 eV per atom above the lowest, with another gap and another ranking of the magnetic orders.", "The ground state's moments on neptunium are the spins alone, without the orbital moments that spin–orbit coupling brings. The real moments on neptunium, and their order, may be quite different, or they may vanish.", "r²SCAN puts the filled 5f levels of neptunium too high and the empty ones too low, so the real gap may be much wider than r²SCAN's, as it was by 1.5 to 2 eV in our tests of three dioxides.", "r²SCAN+rVV10 can choose the wrong magnetic order, or give one to a crystal that really has none."], "caution": "Some of these results are doubtful; see the notes after them.", "structure": {"free_layer": {"layer_group_in_its_standard_setting": "cmmm", "cell": {"a": 7.343, "b": 14.232, "gamma": 101.31}, "columns": ["element", "x", "y", "height_Å", "moment_within_its_sphere_μB"], "atoms": [["Np", 0.0, 0.0, 0.0, 3.17], ["Np", 0.5, 0.5, 0.0, -3.17], ["Ge", 0.25, 0.75, 0.0, 0.0], ["Ge", 0.75, 0.25, 0.0, 0.0], ["I", 0.1254, 0.874, -2.076, -0.04], ["I", 0.3746, 0.626, -2.076, 0.04], ["I", 0.6254, 0.374, -2.076, 0.04], ["I", 0.8746, 0.126, -2.076, -0.04], ["I", 0.1255, 0.3755, 0.0, 0.03], ["I", 0.3745, 0.1245, 0.0, -0.03], ["I", 0.6255, 0.8755, 0.0, -0.03], ["I", 0.8745, 0.6245, 0.0, 0.03], ["I", 0.1254, 0.874, 2.076, -0.04], ["I", 0.3746, 0.626, 2.076, 0.04], ["I", 0.6254, 0.374, 2.076, 0.04], ["I", 0.8746, 0.126, 2.076, -0.04]], "relaxed_in": "r²SCAN+rVV10"}, "bulk_crystal": {"cell": {"a": 7.353, "b": 12.638, "c": 7.348, "beta": 108.21}, "sites": [["Np", "2a", 0, 0, 0], ["Ge", "2d", 0, 0.5, 0.5], ["I", "4i", 0.2504, 0, 0.7515], ["I", "8j", 0.2511, 0.164, 0.2523]], "relaxed_in": "r²SCAN+rVV10", "starting_structure": "a calculated one from the Alexandria database"}}, "values": {"exfoliation_energy_meV_per_Å2": 13.6, "exfoliation_energy_meV_per_atom": 87, "layer_band_gap_eV": 0.89, "layer_gap_is_direct": null, "layer_least_direct_gap_eV": 0.96, "layer_least_direct_gap_at": "a point near k = (0.44, −0.57)", "layer_band_gap_hse06_eV": 1.57, "layer_band_gap_with_spin_orbit_eV": 0.86, "layer_ionisation_energy_eV": 6.3, "layer_electron_affinity_eV": 5.42, "layer_magnetic_order": "antiferromagnetic", "layer_thickness_between_outermost_nuclei_Å": 4.15, "layer_strain_when_freed_percent": {"least": -0.2, "greatest": 0.0}, "layer_spacing_in_the_crystal_Å": 6.32, "shortest_contact_between_layers_Å": 4.24}, "ground_state": {"method": "r²SCAN+rVV10", "program": "dft", "energy_above_hull_meV_per_atom": 81, "magnetic_order": "antiferromagnetic"}, "notes_on_the_results": {"notes": ["The layer's gap comes out indirect, with its valence top at Γ and its conduction bottom at k = (0.5, 0), but by under 0.1 eV, too little for the method to settle.", "In HSE06, by the DFT code, at the same positions and without spin–orbit coupling, the layer's gap is 1.57 eV. The crystal's gap in HSE06 is 1.42 eV.", "In the DFT code's r²SCAN+rVV10, the layer's gap is 0.86 eV with spin–orbit coupling and 0.89 eV without. The run with the coupling was started with the spins along the layer's normal.", "The cell given is the layer's magnetic one, with 2 times the area of its chemical cell.", "The layer keeps about the crystal's gap, which suggests that its f electrons fill the same orbitals. If they don't, the exfoliation energy may be far off.", "The remaining notes are on the crystal's structure and ground state.", "The ground state's band edges weren't searched for again with spin–orbit coupling, so its gap with that may be too wide."]}, "run_times": {"this_property": ["r²SCAN+rVV10 single point, 7 runs (16 atoms, spin-polarised): from 3.9 min (90 k-points) to 16 min (15 k-points, cell with vacuum) on 16 vCPUs (Intel Xeon), summing to 70 min.", "r²SCAN+rVV10 relaxation in a fixed cell, 5 runs (16 atoms, 15 k-points, spin-polarised, cell with vacuum, 3 steps): 8.3 to 11 min each on 16 vCPUs (Intel Xeon), summing to 48 min.", "r²SCAN+rVV10 single point with band energies, 7 runs (16 atoms, spin-polarised, cell with vacuum): from 6.4 min (8 k-points, bands at 14 k-points) to 19 min (15 k-points, bands at 46 k-points) on 16 vCPUs (Intel Xeon), summing to 94 min.", "HSE06 single point with band energies, 4 runs (16 atoms, spin-polarised): from 13 min (12 k-points, bands at 5 k-points) to 1.9 h (3 k-points, bands at 6 k-points, cell with vacuum) on 32 vCPUs (Intel Xeon), summing to 4.1 h.", "PBEsol+U single point, 4 runs (16 atoms, spin-polarised): from 24 s (4 k-points) to 5.7 min (2 k-points, cell with vacuum) on 4 vCPUs (Intel Xeon), summing to 12 min.", "PBEsol+U search for the lowest filling of the orbitals, 2 runs (16 atoms, spin-polarised, light settings): 3.7 min (2 k-points, cell with vacuum) and 10 min (4 k-points) on 4 vCPUs (Intel Xeon).", "r²SCAN+rVV10+SOC single point with band energies (16 atoms, 8 k-points, bands at 14 k-points, cell with vacuum): 25 min on 16 vCPUs (Intel Xeon).", "Together these used 197 vCPU-hours."]}}